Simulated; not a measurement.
{"step": "CH2NH* → CH2* + NH*", "face": "CoSi(100)", "about": "Part of a network of reactions for the thermal atomic layer deposition of CoSi on itself. The slab was cut from the crystal at rev-vdW-DF2's lattice (a = 4.419 Å), and is 7.5 Å thick, with its lowest 50% of atoms held and Co and Si outermost. In rev-vdW-DF2 it had the lowest surface energy, by only 1 to 3%, of 29 endings of 6 low-index faces that aren't polar, each in its smallest cell, at chemical potentials midway between those of the film's equilibria with its two neighbouring solids. In rev-vdW-DF2's tests of this slab with Cl, CO and an adatom, a finer k-mesh than the energies' moved an energy of adsorption by up to 0.008 eV (0.5%), a wider cell (where the site was the same) by 0.005 eV (0.3%), and more held layers by 0.01 eV (0.7%), where the percentages are of those energies' mean size. The clean slab has no moment in rev-vdW-DF2, but r²SCAN+rVV10 has a magnetic state that is 20 meV an atom lower, which isn't used.", "method": "Plane-wave PAW DFT in our DFT code. rev-vdW-DF2 made the structures and vibrations, from starts that learned potentials proposed, and r²SCAN+rVV10, optB88-vdW and RPBE are single points on those structures. optB88-vdW is close kin to rev-vdW-DF2, so their agreement shows little, and RPBE has no dispersion, so it binds large fragments too weakly. A star marks what is adsorbed. Each fragment is alone in its cell on a clean face, where a film that grows is crowded and rough. Energies are electronic, with no zero-point energy unless they say so. The slab is Co48Si48, with its lowest 48 atoms held, in a cell of 1.17 nm² by 22.5 Å, with a dipole correction. Its k-mesh is 2×2 shifted for structures and 3×3 for energies, which are extrapolated from a Gaussian smearing of 0.2 eV. Each energy had a search for lower electronic states. rev-vdW-DF2's also tested for a magnet, and the other methods have spin only where it found one. Wavenumbers are with the slab held still, so by the reduced mass the stretch of a bond to one of its atoms is too low, by up to about half where that atom is much the lighter. Reactants and products are each at their lowest found, and apart, from runs that aren't among those timed here. Free molecules and solids were relaxed in rev-vdW-DF2 too, in cells and meshes of their own, and each method has one cutoff for them and the slab. Atoms count as bonded within 1.22 times the sum of their covalent radii plus 0.1 Å, and hollows of different stacking aren't told apart.", "search": "The learned potential PET-MAD began 18 scans and 40 guesses with the bonds half made, and refined the lowest, which it also tried at 24 other places. Another learned potential climbed from 32 copies of the lowest tops. DFT tried 3 of the lowest paths, and a lower one may exist. Moves between sites and conformers are taken to be faster than the step. One calculator jumped between all these structures, which is the likely cause of any warning on its trajectory's energy.", "known_errors": ["Against 15 barriers of small molecules on Ru, Rh, Ir and NiAl, derived from measurements (three are those of functionals that match molecular beams, one of them RPBE), the mean absolute error was 0.41 eV (46% of the mean size) in rev-vdW-DF2, 0.50 (55%) in r²SCAN+rVV10, 0.35 (39%) in optB88-vdW and 0.16 (18%) in RPBE. On average rev-vdW-DF2 put the 7 from the gas 0.56 eV (77%) too low, the 5 splittings on the surface 0.29 eV (31%) too low and the 3 recombinations 0.28 eV (22%) too high. In rev-vdW-DF2, 29 differences between them of over 0.2 eV (0.87 on average) were 58% off, and 86% had the right sign. So rev-vdW-DF2 missed our pass mark (0.2 eV and 25%, with differences under 50% off and 85% right in sign). RPBE met it. Trends between faces are barely tested. No measured case had a halogen, a precursor or a large ligand, or was on Mo or a silicide.", "A random 162 steps were searched again on PET-MAD alone, about three times as hard and from another seed. In rev-vdW-DF2 its top was over 0.1 eV lower (about 14% of a typical barrier) in 24, and that much higher in 11. Only 10 of the lower ones were converged saddles that lead to the products, and those were at most 0.5 eV lower.", "As a test of the program alone, VASP made r²SCAN+rVV10 single points on the same structures for 1099 steps of smaller fragments without spin. Its barriers differed from our DFT code's by a mean 0.004 eV (0.6% of their mean size), and by at most 0.03."], "outcome": "The top is a saddle that was converged on DFT's forces, with a negative curvature along its mode. DFT relaxations from its two sides gave the structures before and after it. Those could stop at 0.05 eV/Å, so either may be a shelf and no true minimum.", "top_above_the_reactants_eV": {"rev-vdW-DF2": 1.44, "r²SCAN+rVV10": 1.52, "optB88-vdW": 1.38, "RPBE": 1.34, "range": "0.18 eV, 13% of their mean size (0.14 eV without RPBE)"}, "top_above_the_free_molecule_eV": {"rev-vdW-DF2": -0.55, "r²SCAN+rVV10": -0.72, "optB88-vdW": -0.54, "RPBE": 0.11, "range": "0.83 eV, 173% of their mean size (0.18 eV without RPBE)", "signs": "differ, but only by RPBE's"}, "reaction_energy_eV": {"rev-vdW-DF2": 0.3, "r²SCAN+rVV10": 0.35, "optB88-vdW": 0.21, "RPBE": 0.35, "range": "0.14 eV, 46% of their mean size (0.14 eV without RPBE)", "signs": "agree"}, "rates": {"about": "By transition-state theory, at kT/h over the highest in free energy of the top and the two sides, with no tunnelling, diffusion or count of equivalent paths. Where two fragments meet, a constant is per site, and is to be multiplied by both coverages. The adsorbate's atoms vibrate harmonically on a rigid slab, with imaginary modes and those under 50 cm⁻¹ raised to that, which understates the entropy of what is loosely bound.", "°C": [200, 300, 400], "forward": {"rev-vdW-DF2_zero_point_change_to_the_top_eV": -0.13, "rev-vdW-DF2_prefactor_over_the_top_at_300_°C_per_s": "1.3e+13", "log10_rate_constant_per_s": {"rev-vdW-DF2": [-0.9, 1.6, 3.4], "r²SCAN+rVV10": [-1.8, 0.9, 2.8], "optB88-vdW": [-0.3, 2.1, 3.8], "RPBE": [0.1, 2.5, 4.1], "range": [1.9, 1.6, 1.3], "range_without_RPBE": [1.5, 1.2, 1.0]}}, "backward": {"rev-vdW-DF2_zero_point_change_to_the_top_eV": -0.03, "rev-vdW-DF2_prefactor_over_the_top_at_300_°C_per_s": "1.2e+13", "log10_rate_constant_per_s": {"rev-vdW-DF2": [1.3, 3.4, 4.9], "r²SCAN+rVV10": [0.9, 3.1, 4.6], "optB88-vdW": [0.9, 3.0, 4.6], "RPBE": [2.8, 4.7, 6.0], "range": [1.9, 1.7, 1.4], "range_without_RPBE": [0.4, 0.4, 0.3]}}, "from_the_gas": {"about": "Of an ideal gas that is trapped at every collision, and then either leaves or takes this step, on 15 sites a nm².", "collisions_per_site_and_s_at_10_Pa": [15000.0, 14000.0, 13000.0], "log10_chance_per_collision": {"rev-vdW-DF2": [0.0, -0.1, -0.4], "r²SCAN+rVV10": [0.0, 0.0, 0.0], "optB88-vdW": [0.0, -0.2, -0.4], "RPBE": [-5.6, -5.3, -5.1], "range": [5.6, 5.3, 5.1], "range_without_RPBE": [0.0, 0.2, 0.4]}}}, "in_rev-vdW-DF2": {"apart": {"CH2NH*": "C to 1 Co; N to 1 Co and 1 Si", "CH2*": "C to 1 Co and 1 Si", "NH*": "N to 1 Co and 2 Si"}, "along_the_path": {"before": {"eV_against_the_top_on_the_structures_mesh": -0.84, "parting_C1–N4_Å": 1.37, "bonded": "C to 1 Co; H to 1 Co; N to 1 Si"}, "top": {"eV_against_the_top_on_the_structures_mesh": 0.0, "parting_C1–N4_Å": 2.16, "bonded": "C to 1 Co and 1 Si; N to 1 Co and 1 Si"}, "after": {"eV_against_the_top_on_the_structures_mesh": -0.22, "parting_C1–N4_Å": 2.9, "bonded": "C to 1 Co and 1 Si; N to 1 Co and 1 Si"}}, "at_the_top": {"bonds_to_the_slab_Å": {"C1–Co(s)": [1.89], "C1–Si(s)": [2.24], "N4–Si(s)": [1.73], "N4–Co(s)": [1.99]}, "own_bonds_Å": {"C1–H2": 1.1, "C1–H3": 1.09, "N4–H5": 1.02}, "bader_charge_e": -1.23, "bader_charges_e": {"C1": -0.3, "H2": 0.04, "H3": 0.06, "N4": -1.41, "H5": 0.37}, "work_function_eV": {"clean": 4.79, "with_it": 4.56}, "d_band_centre_of_the_bonded_atoms_when_clean_eV": -1.05, "moment_of_the_cell_μB": 0.37, "largest_move_of_a_slab_atom_Å": 0.18, "wavenumbers_cm-1": "318i 153 218 304 516 610 670 680 726 841 900 1326 2972 3074 3387", "structure_Å": "C1 0.00 0.00 1.68; H2 -0.44 -0.64 2.46; H3 0.45 0.92 2.07; N4 -1.88 1.01 1.40; H5 -2.51 0.63 2.11; Si(s) -1.45 0.13 -0.02; Co(s) 0.66 -0.72 0.07; Co(s) -2.43 2.41 0.11"}}, "notes": ["No barrier was sought between the gas and its adsorbed state."], "doubts": ["Some of these results are doubtful; see the notes after them."], "notes_on_the_results": {"doubts": ["The top has a moment, but r²SCAN+rVV10 would make the whole slab a magnet. So that method ran without spin, and its energy includes rev-vdW-DF2's change with spin, of -0.01 eV."]}, "run_times": ["a search for a fragment's poses with the learned potential PET-MAD (101 atoms): 258 s on 16 vCPUs (AMD EPYC).", "a search for a step's saddles with the learned potential PET-MAD (101 atoms): 1,162 s on 16 vCPUs (Intel Xeon).", "rev-vdW-DF2 search for a saddle and its ends in our DFT code, with the learned potential PET-MAD choosing the steps (101 atoms): 1,254 s on 16 vCPUs (AMD EPYC).", "rev-vdW-DF2 relaxation of a slab in our DFT code (96 atoms): 26 s on 16 vCPUs (AMD EPYC).", "rev-vdW-DF2 single point on a slab in our DFT code, with a search for lower electronic states, 4 runs (96 to 101 atoms): 20 to 693 s each on 16 vCPUs (AMD EPYC).", "r²SCAN+rVV10 single point on a slab in our DFT code, with a search for lower electronic states, 2 runs (96 to 101 atoms): 140 to 216 s each on 16 vCPUs (AMD EPYC).", "optB88-vdW single point on a slab in our DFT code, with a search for lower electronic states (96 atoms): 38 s on 16 vCPUs (AMD EPYC).", "RPBE single point on a slab in our DFT code, with a search for lower electronic states (96 atoms): 33 s on 16 vCPUs (AMD EPYC).", "searches for saddles and their ends with a learned potential, and not DFT (101 atoms): 15 s on one shared H100.", "optB88-vdW single point on a slab in our DFT code, with a search for lower electronic states (101 atoms): 586 s on 32 vCPUs (Intel Xeon).", "RPBE single point on a slab in our DFT code, with a search for lower electronic states (101 atoms): 612 s on 32 vCPUs (AMD EPYC).", "rev-vdW-DF2 force constants of an adsorbate by finite differences in our DFT code (101 atoms): 652 s on 16 vCPUs (AMD EPYC)."]}